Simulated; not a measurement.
{"series": "dissociative adsorption, as the reaction changes (crystal: Si; face: (001)-2×1; cover of the other sites: none; a guest atom: with one Sb atom in the nearest like top site that isn't bonded to the site; at the two atoms of one dimer (bare Si and bare Si))", "what_changes": "the reaction", "about": "These values are gathered from the members' own records, and the series may have further members that aren't given here. A pair of members is compared in the methods that have both. The methods disagree on it if two put it in opposite orders, each by more than any stated margin, and it's otherwise too close to tell if one is within that margin. Signs are counted likewise. A percentage is null where the mean size is within the margin. Agreement between methods doesn't show that they're right.", "quantities": [{"quantity": "the barrier from the lowest earlier minimum on the surface to the saddle, in eV", "methods_and_checks": ["Plane-wave PAW DFT on slabs in the DFT code, with no zero-point terms. A learned potential proposed the structures, r²SCAN+rVV10 converged them, and any other method is a single point on those. This sort of step missed our check against measurements. Against 3 measured activation energies of hydrides' and HCl's sticking on Si(001) and Ge(001), with zero-point terms added and the lowest of our mechanisms for each, r²SCAN+rVV10 was off by 0.33 eV on average (98% of their mean size), and too low in each. On the same structures the error was 0.26 eV (77%) in HSE06-D3(BJ), 0.21 eV (62%) in rev-vdW-DF2, 0.19 eV (57%) in RPBE. An apparent activation energy of sticking is only a rough measure of the saddle's energy from the gas. RPBE has no dispersion term, so can put a state that dispersion binds, as it does a large adsorbed molecule, far too high. The methods' agreement is therefore also counted without it."], "members": [{"member": "AsH₃(g) → AsH₂* + H*", "r²SCAN+rVV10": 0.54, "HSE06-D3(BJ)": 0.61, "rev-vdW-DF2": 0.52, "RPBE": 0.5}, {"member": "BH₃(g) → BH₂* + H*", "note": "Its own record lists a doubt. In its lowest product a fragment is also bonded to a further atom of the surface, and other members may have missed such a form.", "r²SCAN+rVV10": 0.07, "HSE06-D3(BJ)": 0.07, "rev-vdW-DF2": 0.06, "RPBE": 0.07}, {"member": "GeH₄(g) → GeH₃* + H*", "r²SCAN+rVV10": 0.33, "HSE06-D3(BJ)": 0.33, "rev-vdW-DF2": 0.36, "RPBE": 0.35}, {"member": "PH₃(g) → PH₂* + H*", "note": "Its own record lists a doubt.", "r²SCAN+rVV10": 0.73, "HSE06-D3(BJ)": 0.8, "rev-vdW-DF2": 0.71, "RPBE": 0.69}, {"member": "SiH₂Cl₂(g) → SiHCl₂* + H*", "note": "Its own record lists a doubt.", "r²SCAN+rVV10": 0.2, "HSE06-D3(BJ)": 0.2, "rev-vdW-DF2": 0.27, "RPBE": 0.27}, {"member": "SiH₃CH₃(g) → SiH₂CH₃* + H*", "r²SCAN+rVV10": 0.25, "HSE06-D3(BJ)": 0.26, "rev-vdW-DF2": 0.32, "RPBE": 0.32}, {"member": "SiH₄(g) → SiH₃* + H*", "r²SCAN+rVV10": 0.23, "HSE06-D3(BJ)": 0.25, "rev-vdW-DF2": 0.3, "RPBE": 0.28}, {"member": "Si₂H₆(g) → Si₂H₅* + H*", "r²SCAN+rVV10": 0.16, "HSE06-D3(BJ)": 0.18, "rev-vdW-DF2": 0.24, "RPBE": 0.23}], "agreement": {"margin": 0.03, "all methods but RPBE": {"on_each_member's_sign": {"agree": 8, "disagree": 0}, "on_each_pair's_order": {"agree": 25, "disagree": 0, "too_close_to_tell": 3}}, "all methods": {"on_each_member's_sign": {"agree": 8, "disagree": 0}, "on_each_pair's_order": {"agree": 24, "disagree": 0, "too_close_to_tell": 4}}, "HSE06-D3(BJ) against r²SCAN+rVV10": {"on_each_member's_sign": {"agree": 8, "disagree": 0}, "on_each_pair's_order": {"agree": 25, "disagree": 0, "too_close_to_tell": 3}, "mean_difference": 0.0238, "mean_absolute_difference_as_percent_of_the_mean_size": 7.6, "mean_absolute_difference_in_changes_between_members_as_percent_of_their_mean_size": 13.1}, "rev-vdW-DF2 against r²SCAN+rVV10": {"on_each_member's_sign": {"agree": 8, "disagree": 0}, "on_each_pair's_order": {"agree": 25, "disagree": 0, "too_close_to_tell": 3}, "mean_difference": 0.0337, "mean_absolute_difference_as_percent_of_the_mean_size": 14.7, "mean_absolute_difference_in_changes_between_members_as_percent_of_their_mean_size": 20.6}, "RPBE against r²SCAN+rVV10": {"on_each_member's_sign": {"agree": 8, "disagree": 0}, "on_each_pair's_order": {"agree": 25, "disagree": 0, "too_close_to_tell": 3}, "mean_difference": 0.025, "mean_absolute_difference_as_percent_of_the_mean_size": 14.3, "mean_absolute_difference_in_changes_between_members_as_percent_of_their_mean_size": 22.5}}}, {"quantity": "the largest rise on the whole way from the reactants to the products, any desorption included, in eV", "methods_and_checks": ["Plane-wave PAW DFT on slabs in the DFT code, with no zero-point terms. A learned potential proposed the structures, r²SCAN+rVV10 converged them, and any other method is a single point on those. This sort of step missed our check against measurements. Against 3 measured activation energies of hydrides' and HCl's sticking on Si(001) and Ge(001), with zero-point terms added and the lowest of our mechanisms for each, r²SCAN+rVV10 was off by 0.33 eV on average (98% of their mean size), and too low in each. On the same structures the error was 0.26 eV (77%) in HSE06-D3(BJ), 0.21 eV (62%) in rev-vdW-DF2, 0.19 eV (57%) in RPBE. An apparent activation energy of sticking is only a rough measure of the saddle's energy from the gas. RPBE has no dispersion term, so can put a state that dispersion binds, as it does a large adsorbed molecule, far too high. The methods' agreement is therefore also counted without it."], "members": [{"member": "AsH₃(g) → AsH₂* + H*", "r²SCAN+rVV10": 0.54, "HSE06-D3(BJ)": 0.61, "rev-vdW-DF2": 0.52, "RPBE": 0.5}, {"member": "BH₃(g) → BH₂* + H*", "note": "Its own record lists a doubt. In its lowest product a fragment is also bonded to a further atom of the surface, and other members may have missed such a form.", "r²SCAN+rVV10": 0.07, "HSE06-D3(BJ)": 0.07, "rev-vdW-DF2": 0.06, "RPBE": 0.07}, {"member": "GeH₄(g) → GeH₃* + H*", "r²SCAN+rVV10": 0.33, "HSE06-D3(BJ)": 0.33, "rev-vdW-DF2": 0.36, "RPBE": 0.35}, {"member": "PH₃(g) → PH₂* + H*", "note": "Its own record lists a doubt.", "r²SCAN+rVV10": 0.73, "HSE06-D3(BJ)": 0.8, "rev-vdW-DF2": 0.71, "RPBE": 0.69}, {"member": "SiH₂Cl₂(g) → SiHCl₂* + H*", "note": "Its own record lists a doubt.", "r²SCAN+rVV10": 0.2, "HSE06-D3(BJ)": 0.2, "rev-vdW-DF2": 0.27, "RPBE": 0.4}, {"member": "SiH₃CH₃(g) → SiH₂CH₃* + H*", "r²SCAN+rVV10": 0.25, "HSE06-D3(BJ)": 0.26, "rev-vdW-DF2": 0.32, "RPBE": 0.32}, {"member": "SiH₄(g) → SiH₃* + H*", "r²SCAN+rVV10": 0.23, "HSE06-D3(BJ)": 0.25, "rev-vdW-DF2": 0.3, "RPBE": 0.34}, {"member": "Si₂H₆(g) → Si₂H₅* + H*", "r²SCAN+rVV10": 0.16, "HSE06-D3(BJ)": 0.18, "rev-vdW-DF2": 0.24, "RPBE": 0.33}], "agreement": {"margin": 0.03, "all methods but RPBE": {"on_each_member's_sign": {"agree": 8, "disagree": 0}, "on_each_pair's_order": {"agree": 25, "disagree": 0, "too_close_to_tell": 3}}, "all methods": {"on_each_member's_sign": {"agree": 8, "disagree": 0}, "on_each_pair's_order": {"agree": 18, "disagree": 3, "too_close_to_tell": 7}}, "HSE06-D3(BJ) against r²SCAN+rVV10": {"on_each_member's_sign": {"agree": 8, "disagree": 0}, "on_each_pair's_order": {"agree": 25, "disagree": 0, "too_close_to_tell": 3}, "mean_difference": 0.0238, "mean_absolute_difference_as_percent_of_the_mean_size": 7.6, "mean_absolute_difference_in_changes_between_members_as_percent_of_their_mean_size": 13.1}, "rev-vdW-DF2 against r²SCAN+rVV10": {"on_each_member's_sign": {"agree": 8, "disagree": 0}, "on_each_pair's_order": {"agree": 25, "disagree": 0, "too_close_to_tell": 3}, "mean_difference": 0.0337, "mean_absolute_difference_as_percent_of_the_mean_size": 14.7, "mean_absolute_difference_in_changes_between_members_as_percent_of_their_mean_size": 20.6}, "RPBE against r²SCAN+rVV10": {"on_each_member's_sign": {"agree": 8, "disagree": 0}, "on_each_pair's_order": {"agree": 19, "disagree": 2, "too_close_to_tell": 7}, "mean_difference": 0.0612, "mean_absolute_difference_as_percent_of_the_mean_size": 25.9, "mean_absolute_difference_in_changes_between_members_as_percent_of_their_mean_size": 44.9}}}, {"quantity": "the saddle's energy from the gas, in eV", "methods_and_checks": ["Plane-wave PAW DFT on slabs in the DFT code, with no zero-point terms. A learned potential proposed the structures, r²SCAN+rVV10 converged them, and any other method is a single point on those. This sort of step missed our check against measurements. Against 3 measured activation energies of hydrides' and HCl's sticking on Si(001) and Ge(001), with zero-point terms added and the lowest of our mechanisms for each, r²SCAN+rVV10 was off by 0.33 eV on average (98% of their mean size), and too low in each. On the same structures the error was 0.26 eV (77%) in HSE06-D3(BJ), 0.21 eV (62%) in rev-vdW-DF2, 0.19 eV (57%) in RPBE. An apparent activation energy of sticking is only a rough measure of the saddle's energy from the gas. RPBE has no dispersion term, so can put a state that dispersion binds, as it does a large adsorbed molecule, far too high. The methods' agreement is therefore also counted without it."], "members": [{"member": "AsH₃(g) → AsH₂* + H*", "r²SCAN+rVV10": -0.4, "HSE06-D3(BJ)": -0.54, "rev-vdW-DF2": -0.27, "RPBE": 0.14}, {"member": "BH₃(g) → BH₂* + H*", "note": "Its own record lists a doubt. In its lowest product a fragment is also bonded to a further atom of the surface, and other members may have missed such a form.", "r²SCAN+rVV10": -2.16, "HSE06-D3(BJ)": -2.13, "rev-vdW-DF2": -1.92, "RPBE": -1.6}, {"member": "GeH₄(g) → GeH₃* + H*", "r²SCAN+rVV10": -0.08, "HSE06-D3(BJ)": -0.18, "rev-vdW-DF2": -0.01, "RPBE": 0.36}, {"member": "PH₃(g) → PH₂* + H*", "note": "Its own record lists a doubt.", "r²SCAN+rVV10": -0.57, "HSE06-D3(BJ)": -0.64, "rev-vdW-DF2": -0.43, "RPBE": -0.02}, {"member": "SiH₂Cl₂(g) → SiHCl₂* + H*", "note": "Its own record lists a doubt.", "r²SCAN+rVV10": -0.23, "HSE06-D3(BJ)": -0.39, "rev-vdW-DF2": -0.14, "RPBE": 0.4}, {"member": "SiH₃CH₃(g) → SiH₂CH₃* + H*", "r²SCAN+rVV10": -0.29, "HSE06-D3(BJ)": -0.4, "rev-vdW-DF2": -0.16, "RPBE": 0.3}, {"member": "SiH₄(g) → SiH₃* + H*", "r²SCAN+rVV10": -0.14, "HSE06-D3(BJ)": -0.23, "rev-vdW-DF2": -0.02, "RPBE": 0.34}, {"member": "Si₂H₆(g) → Si₂H₅* + H*", "r²SCAN+rVV10": -0.43, "HSE06-D3(BJ)": -0.6, "rev-vdW-DF2": -0.32, "RPBE": 0.33}], "agreement": {"margin": 0.03, "all methods but RPBE": {"on_each_member's_sign": {"agree": 6, "disagree": 0, "too_close_to_tell": 2}, "on_each_pair's_order": {"agree": 25, "disagree": 0, "too_close_to_tell": 3}}, "all methods": {"on_each_member's_sign": {"agree": 1, "disagree": 6, "too_close_to_tell": 1}, "on_each_pair's_order": {"agree": 20, "disagree": 3, "too_close_to_tell": 5}}, "HSE06-D3(BJ) against r²SCAN+rVV10": {"on_each_member's_sign": {"agree": 8, "disagree": 0}, "on_each_pair's_order": {"agree": 26, "disagree": 0, "too_close_to_tell": 2}, "mean_difference": -0.101, "mean_absolute_difference_as_percent_of_the_mean_size": 20.2, "mean_absolute_difference_in_changes_between_members_as_percent_of_their_mean_size": 11.5}, "rev-vdW-DF2 against r²SCAN+rVV10": {"on_each_member's_sign": {"agree": 6, "disagree": 0, "too_close_to_tell": 2}, "on_each_pair's_order": {"agree": 25, "disagree": 0, "too_close_to_tell": 3}, "mean_difference": 0.129, "mean_absolute_difference_as_percent_of_the_mean_size": 24.0, "mean_absolute_difference_in_changes_between_members_as_percent_of_their_mean_size": 8.7}, "RPBE against r²SCAN+rVV10": {"on_each_member's_sign": {"agree": 1, "disagree": 6, "too_close_to_tell": 1}, "on_each_pair's_order": {"agree": 21, "disagree": 2, "too_close_to_tell": 5}, "mean_difference": 0.569, "mean_absolute_difference_as_percent_of_the_mean_size": 105.8, "mean_absolute_difference_in_changes_between_members_as_percent_of_their_mean_size": 18.1}}}, {"quantity": "the adsorption energy, in eV", "methods_and_checks": ["Plane-wave PAW DFT on slabs in the DFT code, with no zero-point terms. A learned potential proposed the structures, r²SCAN+rVV10 converged them, and any other method is a single point on those. This sort of step missed our check against measurements. Against 3 measured activation energies of hydrides' and HCl's sticking on Si(001) and Ge(001), with zero-point terms added and the lowest of our mechanisms for each, r²SCAN+rVV10 was off by 0.33 eV on average (98% of their mean size), and too low in each. On the same structures the error was 0.26 eV (77%) in HSE06-D3(BJ), 0.21 eV (62%) in rev-vdW-DF2, 0.19 eV (57%) in RPBE. An apparent activation energy of sticking is only a rough measure of the saddle's energy from the gas. RPBE has no dispersion term, so can put a state that dispersion binds, as it does a large adsorbed molecule, far too high. The methods' agreement is therefore also counted without it."], "members": [{"member": "AsH₃(g) → AsH₂* + H*", "r²SCAN+rVV10": -0.94, "HSE06-D3(BJ)": -1.16, "rev-vdW-DF2": -0.79, "RPBE": -0.36}, {"member": "BH₃(g) → BH₂* + H*", "note": "Its own record lists a doubt. In its lowest product a fragment is also bonded to a further atom of the surface, and other members may have missed such a form.", "r²SCAN+rVV10": -2.23, "HSE06-D3(BJ)": -2.2, "rev-vdW-DF2": -1.99, "RPBE": -1.68}, {"member": "GeH₄(g) → GeH₃* + H*", "r²SCAN+rVV10": -0.41, "HSE06-D3(BJ)": -0.51, "rev-vdW-DF2": -0.36, "RPBE": 0.0}, {"member": "PH₃(g) → PH₂* + H*", "note": "Its own record lists a doubt.", "r²SCAN+rVV10": -1.3, "HSE06-D3(BJ)": -1.43, "rev-vdW-DF2": -1.14, "RPBE": -0.71}, {"member": "SiH₂Cl₂(g) → SiHCl₂* + H*", "note": "Its own record lists a doubt.", "r²SCAN+rVV10": -0.43, "HSE06-D3(BJ)": -0.59, "rev-vdW-DF2": -0.41, "RPBE": 0.12}, {"member": "SiH₃CH₃(g) → SiH₂CH₃* + H*", "r²SCAN+rVV10": -0.54, "HSE06-D3(BJ)": -0.66, "rev-vdW-DF2": -0.48, "RPBE": -0.02}, {"member": "SiH₄(g) → SiH₃* + H*", "r²SCAN+rVV10": -0.37, "HSE06-D3(BJ)": -0.48, "rev-vdW-DF2": -0.32, "RPBE": 0.05}, {"member": "Si₂H₆(g) → Si₂H₅* + H*", "r²SCAN+rVV10": -0.59, "HSE06-D3(BJ)": -0.78, "rev-vdW-DF2": -0.57, "RPBE": 0.1}], "agreement": {"margin": 0.03, "all methods but RPBE": {"on_each_member's_sign": {"agree": 8, "disagree": 0}, "on_each_pair's_order": {"agree": 26, "disagree": 0, "too_close_to_tell": 2}}, "all methods": {"on_each_member's_sign": {"agree": 3, "disagree": 3, "too_close_to_tell": 2}, "on_each_pair's_order": {"agree": 20, "disagree": 5, "too_close_to_tell": 3}}, "HSE06-D3(BJ) against r²SCAN+rVV10": {"on_each_member's_sign": {"agree": 8, "disagree": 0}, "on_each_pair's_order": {"agree": 26, "disagree": 0, "too_close_to_tell": 2}, "mean_difference": -0.125, "mean_absolute_difference_as_percent_of_the_mean_size": 15.6, "mean_absolute_difference_in_changes_between_members_as_percent_of_their_mean_size": 12.4}, "rev-vdW-DF2 against r²SCAN+rVV10": {"on_each_member's_sign": {"agree": 8, "disagree": 0}, "on_each_pair's_order": {"agree": 27, "disagree": 0, "too_close_to_tell": 1}, "mean_difference": 0.0938, "mean_absolute_difference_as_percent_of_the_mean_size": 11.0, "mean_absolute_difference_in_changes_between_members_as_percent_of_their_mean_size": 13.4}, "RPBE against r²SCAN+rVV10": {"on_each_member's_sign": {"agree": 3, "disagree": 3, "too_close_to_tell": 2}, "on_each_pair's_order": {"agree": 21, "disagree": 4, "too_close_to_tell": 3}, "mean_difference": 0.539, "mean_absolute_difference_as_percent_of_the_mean_size": 63.3, "mean_absolute_difference_in_changes_between_members_as_percent_of_their_mean_size": 15.7}}}, {"quantity": "the reaction energy, in eV", "methods_and_checks": ["Plane-wave PAW DFT on slabs in the DFT code, with no zero-point terms. A learned potential proposed the structures, r²SCAN+rVV10 converged them, and any other method is a single point on those. This sort of step missed our check against measurements. Against 3 measured activation energies of hydrides' and HCl's sticking on Si(001) and Ge(001), with zero-point terms added and the lowest of our mechanisms for each, r²SCAN+rVV10 was off by 0.33 eV on average (98% of their mean size), and too low in each. On the same structures the error was 0.26 eV (77%) in HSE06-D3(BJ), 0.21 eV (62%) in rev-vdW-DF2, 0.19 eV (57%) in RPBE. An apparent activation energy of sticking is only a rough measure of the saddle's energy from the gas. RPBE has no dispersion term, so can put a state that dispersion binds, as it does a large adsorbed molecule, far too high. The methods' agreement is therefore also counted without it."], "members": [{"member": "AsH₃(g) → AsH₂* + H*", "r²SCAN+rVV10": -2.58, "HSE06-D3(BJ)": -2.67, "rev-vdW-DF2": -2.33, "RPBE": -1.91}, {"member": "BH₃(g) → BH₂* + H*", "note": "Its own record lists a doubt. In its lowest product a fragment is also bonded to a further atom of the surface, and other members may have missed such a form.", "r²SCAN+rVV10": -2.56, "HSE06-D3(BJ)": -2.47, "rev-vdW-DF2": -2.31, "RPBE": -1.93}, {"member": "GeH₄(g) → GeH₃* + H*", "r²SCAN+rVV10": -2.46, "HSE06-D3(BJ)": -2.53, "rev-vdW-DF2": -2.22, "RPBE": -1.85}, {"member": "PH₃(g) → PH₂* + H*", "note": "Its own record lists a doubt.", "r²SCAN+rVV10": -2.44, "HSE06-D3(BJ)": -2.5, "rev-vdW-DF2": -2.19, "RPBE": -1.8}, {"member": "SiH₂Cl₂(g) → SiHCl₂* + H*", "note": "Its own record lists a doubt. In RPBE another of its products lies lower.", "r²SCAN+rVV10": -2.53, "HSE06-D3(BJ)": -2.69, "rev-vdW-DF2": -2.33, "RPBE": -1.66}, {"member": "SiH₃CH₃(g) → SiH₂CH₃* + H*", "r²SCAN+rVV10": -2.44, "HSE06-D3(BJ)": -2.54, "rev-vdW-DF2": -2.2, "RPBE": -1.68}, {"member": "SiH₄(g) → SiH₃* + H*", "r²SCAN+rVV10": -2.32, "HSE06-D3(BJ)": -2.4, "rev-vdW-DF2": -2.09, "RPBE": -1.74}, {"member": "Si₂H₆(g) → Si₂H₅* + H*", "r²SCAN+rVV10": -2.61, "HSE06-D3(BJ)": -2.78, "rev-vdW-DF2": -2.37, "RPBE": -1.67}], "agreement": {"margin": 0.03, "all methods but RPBE": {"on_each_member's_sign": {"agree": 8, "disagree": 0}, "on_each_pair's_order": {"agree": 18, "disagree": 2, "too_close_to_tell": 8}}, "all methods": {"on_each_member's_sign": {"agree": 8, "disagree": 0}, "on_each_pair's_order": {"agree": 7, "disagree": 13, "too_close_to_tell": 8}}, "HSE06-D3(BJ) against r²SCAN+rVV10": {"on_each_member's_sign": {"agree": 8, "disagree": 0}, "on_each_pair's_order": {"agree": 18, "disagree": 2, "too_close_to_tell": 8}, "mean_difference": -0.08, "mean_absolute_difference_as_percent_of_the_mean_size": 4.1, "mean_absolute_difference_in_changes_between_members_as_percent_of_their_mean_size": 76.6}, "rev-vdW-DF2 against r²SCAN+rVV10": {"on_each_member's_sign": {"agree": 8, "disagree": 0}, "on_each_pair's_order": {"agree": 21, "disagree": 0, "too_close_to_tell": 7}, "mean_difference": 0.237, "mean_absolute_difference_as_percent_of_the_mean_size": 9.5, "mean_absolute_difference_in_changes_between_members_as_percent_of_their_mean_size": 15.2}, "RPBE against r²SCAN+rVV10": {"on_each_member's_sign": {"agree": 8, "disagree": 0}, "on_each_pair's_order": {"agree": 11, "disagree": 8, "too_close_to_tell": 9}, "mean_difference": 0.712, "mean_absolute_difference_as_percent_of_the_mean_size": 28.6, "mean_absolute_difference_in_changes_between_members_as_percent_of_their_mean_size": 134.2}}}]}